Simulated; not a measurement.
{"defect": "Si in place of Ga", "passivant": "H", "place": "3.5 Å into the GaN from interface 1, the Ga face, (0001), of GaN under Al₂SiO₅", "stack": "Al₂SiO₅ on GaN(0001)", "series": ["H beside an impurity on one Ga site of GaN (at Ga113) in a stack of Al₂SiO₅ on GaN(0001), by the impurity"], "model": "The clean cell has 275 atoms and is 11.5 × 11.5 Å in the plane. It repeats 13 Å of GaN and 11 Å of amorphous Al₂SiO₅, with no vacuum. The cell is a periodic stack of 13 Å of GaN(0001), at its own r²SCAN lattice in the plane, and 11 Å of amorphous Al₂SiO₅, of about 2.8 g/cm³. The channel's two faces have 14 Ga–O, 7 N–Al, 5 N–Si, 3 N–H and 1 Ga–H bonds. The film has just enough oxygen to close every shell. The learned potentials NEP89 and PET-MAD melted the film and cooled it over about 110 ps, with restraints that kept the faces' chosen bonds, the layers and a small dipole, and kept it from crystallising. It was chosen from several such quenches for a clean gap and a weak field in the channel, in r²SCAN. r²SCAN made and undid 12 defects in it, to let it settle, and relaxed its atoms and its period. A real interface has many local structures, and this is only one model.", "method": "Plane-wave PAW DFT in our DFT code, with waves that fade out about a cutoff of 510 eV and end at 561, the one k-point (¼, ¼, ¼) and 0.01 eV of Gaussian smearing. The meta-GGA r²SCAN and the screened hybrid HSE06 each relaxed all the atoms, at a fixed lattice. The learned potential PET-MAD, which knows no charge, relaxed 52 starts of the bare defect and 84 with the passivant, and proposed their forms. Rough neutral single points, and then the relaxed states' orbitals, suggested which charges could be stable with the Fermi level between about -0.2 and 3.5 eV on HSE06's scale below. No charge past ±4 was tried, nor past ±2 in a cell that differs from the clean one only by an O atom or an added H. r²SCAN relaxed the likeliest forms, and any that were built by rule, with the charge +3, +2, +1 or 0 when bare and +2, +1 or 0 with the passivant. In each charge that the bare defect or the passivated one held, it also relaxed any new form among the lowest two that another learned potential found from those forms and 32 or more distortions. For the bare and the passivated defect that search had two rounds, whose starts and forms are counted together, repeats included. The second had more and other distortions, and handed up to twice as many forms to r²SCAN. HSE06 relaxed the lowest of them, and further starts. Each charge's lowest state was then solved again with a free spin and a search for lower electronic states. A charge counts only if it stays at the defect, and its periodic images are removed by this study's own solution of Komsa and Pasquarello's model for layered dielectrics. The single points are only of the charges that HSE06 holds. So small a cell can't show a shallow level. A layer's band edges are calculated apart, in the same functional on a k-mesh, and lined up by the potential at its inner atoms. They are the bulk material's, and lack a thin layer's confinement, though a monolayer's are those of the lone sheet. A crystal's have r²SCAN's shift from spin–orbit coupling, which nothing else has, and a glass's lie in the tails of its bands. No energy has vibrations or temperature.", "known_errors": "Against 10 measured activation energies of H₂'s reaction with dangling bonds and of the H's loss, with zero-point terms, HSE06 was 0.35 eV off on average (16% of their size). That missed our marks, but beat predicting no change between like cases. The others' mean misses were: HISS 0.36 eV (17%), r²SCAN 0.39 eV (18%). At the Si and Ge of a channel, its barriers counted from H₂ in the gas were on average 0.33 eV too low (21%), and its energies to free an H atom 0.48 eV too high (18%). Some of the measured barriers count from H₂ dissolved in the oxide, which could move that first error by 0.1 eV (6%) either way. Those are all in Si, SiGe, SiC or SiO₂, and no other material's, passivant's or step's energy was checked. r²SCAN's anharmonic X–H stretches were on average 2.6% from 12 measured ones, some of them on free surfaces. That failed our check, as it did no better between like cases than predicting no change. Against 10 measured levels of dangling bonds at Si and SiC under SiO₂, HSE06 was 0.58 eV off on average (28% of the gap). That failed our check, as it did no better between like cases than predicting no change. On Si its +1/0 levels were on average 0.31 eV too low (28%), and its 0/−1 levels 0.13 eV too high (12%). On SiC those of a C adatom over a second-layer C, which may not be the measured centre, were 2.01 eV too high (62%). On the hollow site, which was tried afterwards, its +1/0 level was 0.43 eV too low (13%), and its 0/−1 level 0.92 eV too high (28%). Against 46 measured levels of main-group defects in bulk crystals, placed in the middle of such stacks' channels, HSE06 gave a value for 43, and was 0.13 eV off on average (7% of the gap). That missed our marks, but beat predicting no change between like cases. Against 24 measured levels of transition metals placed likewise, HSE06 was 0.18 eV off on average (13% of the gap). That passed our check. Against 9 measured levels in insulators, which are less surely assigned, HSE06 gave a value for 7, and was 0.54 eV off on average (8% of the insulator's calculated gap), mostly too low. That missed our marks, but beat predicting no change between like cases. Against 36 measured valence offsets at insulators, HSE06 was 0.73 eV off on average (36% of their size), mostly too low. That missed our marks, but beat predicting no change between like cases. HSE06's isotropic hyperfine couplings were a median of 22% from 9 measured ones. That missed our marks, but beat predicting no change between like cases. A 4×4 k-mesh moved r²SCAN's formation energies of seven defects by up to 0.03 eV (about 1%) in a stack on Si that is 12 Å wide, and a Si vacancy's by 0.18 eV (about 5%) in one of 11 Å. The search for forms had one round unless the method says two, and it can miss a lower one, above all in a glass. After one round, a harder search put some charge over 0.1 eV lower in r²SCAN in 18 of 70 random defects, by 0.55 eV on average (19% of those formation energies) and up to 1.3. After two, a third round did so in 8 of 50 others, by 0.47 eV on average (23% of those formation energies) and up to 1.0. A state with fewer than two unpaired electrons had our DFT code's light search for lower electronic states, and its standard one lowered none of 180 such states. In 139 defects, VASP's r²SCAN levels on the same structures differed by 0.02 eV on average (0.8% of the first layer's HSE06 gap). In 73 cases drawn at random, a wider search from another seed found a passivated form over 0.1 eV lower in r²SCAN for 21, by up to 3.44 eV (74% of its binding energy). In 69 cases, VASP's r²SCAN binding energy on the same structures differed by 0.03 eV on average (0.5%).", "notes": ["In HSE06's charge +1 the passivant is beyond a covalent bond's length from every atom of the stack.", "In HSE06's charge +2 and +1 the passivant isn't bonded to Si276, as it is in the rest. A level between the two sorts moves the passivant, which may have a barrier.", "The lone interstitial: In HSE06's charge +1 it brings the new bonds Ga55–H276 and N70–H276. In HSE06's charge −1 it brings the new bonds Ga46–H276, Ga55–H276 and Ga60–H276.", "Bare: None of the other charges that were tried gave HSE06 a deep level in that range. This cell can't show a shallow level.", "With the passivant: At a level outside the gap of GaN, one of the two charges would in time give its carrier to those bands. It stays at the defect here, since this thin cell's gap is wider or its own atoms hold it."], "conventions": "Edges, levels and orbitals count from each functional's own valence edge of GaN, where that layer comes nearest to the bare defect, though a lone interstitial inside that layer counts from the edge at its own place. A built-in field makes that edge vary with depth, which moves any energy that changes the charge. A binding energy is what it takes to remove the passivant, and a reaction energy is negative where passivation gives energy off. An energy at an edge or at mid-gap has the Fermi level there in GaN, and each defect in its lowest held charge. Atoms keep their numbers in the clean stack, added ones follow those, and z runs across the layers. Each near atom is at its periodic image nearest the defect, so a bond may cross the cell's edge. An IAO charge is an atom's charge in our DFT code's intrinsic atomic orbitals.", "band_edges_eV": {"HSE06": {"GaN": {"valence": 0.0, "conduction": 3.21}, "amorphous Al₂SiO₅": {"valence": -0.78, "conduction": 4.93}}, "HISS": {"GaN": {"valence": 0.0, "conduction": 4.06}, "amorphous Al₂SiO₅": {"valence": -1.03, "conduction": 5.73}}, "TASK": {"GaN": {"valence": 0.0, "conduction": 3.11}, "amorphous Al₂SiO₅": {"valence": -0.62, "conduction": 5.9}}, "r²SCAN": {"GaN": {"valence": 0.0, "conduction": 2.36}, "amorphous Al₂SiO₅": {"valence": -0.52, "conduction": 4.1}}, "G₀W₀ from HSE06, in the bulk crystal, on HSE06's scale, with no like correction to the defect's levels": {"known_error": "G₀W₀'s edges aren't shown to be better than the hybrids'.", "GaN": {"valence": -0.8, "conduction": 3.11}}}, "binding_energy_eV": {"against a free H atom": {"with both in charge +1": {"HSE06": -0.78, "HISS": -0.92, "r²SCAN": -0.63}, "at the valence edge": {"HSE06": 2.75, "HISS": 3.15, "r²SCAN": 2.23}, "at the conduction edge": {"HSE06": 1.13, "HISS": 1.45, "r²SCAN": 0.95}}, "against interstitial H, as found at one place 5.1 Å into the GaN": {"at the conduction edge, where HSE06 gives that the charge −1": {"HSE06": 0.55, "r²SCAN": 0.53}}}, "reaction_energy_at_mid-gap_eV": {"exchanging atoms with H₂ molecules": {"r²SCAN": 1.29}}, "effect on the gap of GaN": {"bare, it has the charge +1 across the gap, as a fixed charge or an ionised donor; with the passivant, it has a deep level in the gap": ["HSE06", "HISS", "TASK", "r²SCAN"]}, "lowest_held_charges_as_the_Fermi_level_rises_through_that_gap": {"bare": {"HSE06": ["+1"], "HISS": ["+1"], "TASK": ["+1"], "r²SCAN": ["+1"]}, "passivated": {"HSE06": ["+2", "0"], "HISS": ["+2", "0"], "TASK": ["+2", "0"], "r²SCAN": ["+2", "0"]}}, "charge_transition_levels_eV": {"bare": "No deep level was found.", "passivated": {"+2/+1, which are never the lowest together in HSE06": {"HSE06": 3.53, "HISS": 4.07, "TASK": 3.21, "r²SCAN": 2.86}, "+2/0": {"HSE06": 2.42, "HISS": 2.88, "TASK": 1.98, "r²SCAN": 1.82}, "+1/0, which are never the lowest together in HSE06": {"HSE06": 1.31, "HISS": 1.68, "TASK": 0.75, "r²SCAN": 0.79}}}, "agreement_of_the_functionals": {"spread_of_the_binding_energy_at_mid-gap": "0.10 eV, or 9% of HSE06's binding energy", "all_give_the_reaction_with_the_elements_one_sign": true}, "bare_at_mid-gap_in_HSE06": [{"charge": "+1", "net_spin_moment_mu_B": 0, "atoms": [{"atom": "Si276", "bonds_angstrom": {"N97": 1.776, "N96": 1.778, "N101": 1.787, "N128": 1.788}, "bond_angles_degrees": [108.4, 109.3, 109.4, 109.6, 109.8, 110.3], "iao_charge": 1.44}], "new_bonds_angstrom": {"N96–Si276": 1.78, "N97–Si276": 1.78, "N101–Si276": 1.79, "N128–Si276": 1.79}, "largest_move_of_a_host_atom_angstrom": {"within 5 Å": 0.19, "beyond": 0.06}, "included_correction_for_periodic_images_eV": 0.11}], "passivated_in_HSE06": [{"charge": "+2", "net_spin_moment_mu_B": 0, "atoms": [{"atom": "Si276", "bonds_angstrom": {"N128": 1.755, "N97": 1.767, "N96": 1.769, "N101": 1.803}, "bond_angles_degrees": [105.2, 106.5, 108.2, 109.7, 113.0, 113.8], "iao_charge": 1.45}, {"atom": "H277", "bonds_angstrom": {"N101": 1.012}, "iao_charge": 0.26}, {"atom": "Ga86", "bonds_angstrom": {"N71": 1.881, "N72": 1.886, "N68": 1.891, "N41": 2.257}, "bond_angles_degrees": [93.1, 93.7, 93.9, 118.2, 119.3, 121.4], "iao_charge": 0.85, "iao_charge_in_the_clean_stack": 0.85}, {"atom": "N101", "bonds_angstrom": {"H277": 1.012, "Si276": 1.803, "Ga116": 2.025, "Ga117": 2.036}, "bond_angles_degrees": [99.0, 102.8, 107.7, 108.7, 118.3, 118.5], "iao_charge": -0.83, "iao_charge_in_the_clean_stack": -0.86}], "new_bonds_angstrom": {"N41–Ga86": 2.26, "N96–Si276": 1.77, "N97–Si276": 1.77, "N101–Si276": 1.8, "N101–H277": 1.01, "N128–Si276": 1.75}, "broken_bonds_angstrom": {"Ga86–N101": 3.01}, "largest_move_of_a_host_atom_angstrom": {"within 5 Å": 0.8, "beyond": 0.07}, "included_correction_for_periodic_images_eV": 0.37, "near_atoms_angstrom": {"Si276": [-0.33, -0.95, -0.27], "N101": [1.33, -0.45, -0.79], "N97": [-1.44, 0.24, -0.95], "N128": [-0.28, -0.96, 1.48], "H277": [1.18, -0.4, -1.79], "Ga114": [-1.1, 2.11, -0.31], "Ga117": [1.96, 1.43, -0.34], "Ga146": [1.53, -0.43, 2.13], "N96": [-0.66, -2.54, -0.96], "N132": [1.94, 1.37, 1.57], "Ga142": [-1.59, 0.33, 2.35], "N129": [2.08, 1.63], "N102": [0.63, 2.66, -1.02], "Ga109": [-3.32, -0.36], "Ga82": [-1.51, 0.35, -2.96], "Ga116": [2.87, -1.71, -0.42], "Ga147": [0.64, 2.69, 2.17], "N68": [-0.24, -0.92, -3.67], "Ga112": [0.64, -3.94, -0.38], "Ga86": [1.58, -0.41, -3.79], "N72": [1.99, 1.43, -3.65], "N71": [2.91, -1.73, -3.68], "N41": [1.56, -0.4, -6.04]}}, {"charge": "+1", "net_spin_moment_mu_B": 1, "atoms": [{"atom": "Si276", "bonds_angstrom": {"N97": 1.785, "N96": 1.791, "N101": 1.796, "N128": 1.805}, "bond_angles_degrees": [107.5, 107.8, 108.0, 110.0, 111.6, 111.8], "iao_charge": 1.41}, {"atom": "H277", "bonds_angstrom": {}, "iao_charge": 0.04}], "new_bonds_angstrom": {"N96–Si276": 1.79, "N97–Si276": 1.79, "N101–Si276": 1.8, "N128–Si276": 1.8}, "largest_move_of_a_host_atom_angstrom": {"beyond": 0.06}, "hirshfeld_spins": {"H277": 0.34, "N132": 0.07, "N129": 0.06, "N128": 0.06}, "hyperfine_couplings_MHz": [{"atom": "H277", "isotope": "H-1", "isotropic": 1159.5, "principal_values": [1156.2, 1159.4, 1162.8]}, {"atom": "N128", "isotope": "N-14", "isotropic": 15.0, "principal_values": [11.8, 11.9, 21.4]}, {"atom": "N132", "isotope": "N-14", "isotropic": 13.4, "principal_values": [9.5, 9.5, 21.1]}, {"atom": "N129", "isotope": "N-14", "isotropic": 13.3, "principal_values": [9.7, 9.8, 20.2]}], "localised_orbitals": [{"eV": -0.09, "spin": "up", "filling": 1.0, "share_on_the_near_atoms": 0.7, "largest_shares": {"H277": 0.29, "N132": 0.1, "N128": 0.07, "N129": 0.07}}, {"eV": 2.45, "spin": "down", "filling": 0.0, "share_on_the_near_atoms": 0.8, "largest_shares": {"H277": 0.42}}], "included_correction_for_periodic_images_eV": 0.11}, {"charge": "0", "net_spin_moment_mu_B": 0, "atoms": [{"atom": "Si276", "bonds_angstrom": {"H277": 1.583, "N97": 1.815, "N101": 1.831, "N128": 1.835, "N96": 1.928}, "iao_charge": 1.33}, {"atom": "H277", "bonds_angstrom": {"Si276": 1.583, "Ga114": 1.937}, "bond_angles_degrees": [110.7], "iao_charge": -0.26}], "new_bonds_angstrom": {"N96–Si276": 1.93, "N97–Si276": 1.82, "N101–Si276": 1.83, "Ga114–H277": 1.94, "N128–Si276": 1.84, "Si276–H277": 1.58}, "largest_move_of_a_host_atom_angstrom": {"within 5 Å": 0.25}, "localised_orbitals": [{"eV": 0.55, "spin": "both", "filling": 1.0, "share_on_the_near_atoms": 0.78, "largest_shares": {"H277": 0.32, "N97": 0.1, "N101": 0.09, "N128": 0.07}}], "included_correction_for_periodic_images_eV": 0.0}], "hydrogen's_vibrations_in_r²SCAN": {"charge": "+2", "stretches_with_only_that_bond's_atoms_moving_per_cm": [{"bond": "N101–H277", "length_angstrom": 1.015, "with_H": {"harmonic": 3480, "anharmonic_fundamental": 3327}, "with_D": {"harmonic": 2543, "anharmonic_fundamental": 2460}}], "harmonic_modes_of_its_H_with_all_other_atoms_held_per_cm": [644, 893, 3386], "their_zero_point_energy_eV": {"H": 0.305, "D": 0.216}}, "higher_forms_with_the_passivant": {"charge +2": {"HSE06": [{"eV_higher": 0.09, "net_spin_moment_mu_B": 0, "new_bonds_angstrom": {"N96–Si276": 1.78, "N97–Si276": 1.78, "N101–Si276": 1.79, "N102–H277": 1.01, "N128–Si276": 1.78}, "broken_bonds_angstrom": {"Ga87–N102": 2.92}}], "r²SCAN": [{"eV_higher": 0.08, "net_spin_moment_mu_B": 0, "new_bonds_angstrom": {"Ga87–H277": 1.93, "N96–Si276": 1.78, "N97–Si276": 1.78, "N101–Si276": 1.8, "N102–H277": 1.01, "N128–Si276": 1.79}, "broken_bonds_angstrom": {"Ga87–N102": 2.9}}, {"eV_higher": 0.13, "net_spin_moment_mu_B": 0, "new_bonds_angstrom": {"N96–Si276": 1.77, "N97–Si276": 1.78, "N101–Si276": 1.79, "N128–Si276": 1.8, "N132–H277": 1.03}, "broken_bonds_angstrom": {"N132–Ga150": 2.39}}, {"eV_higher": 0.25, "net_spin_moment_mu_B": 0, "new_bonds_angstrom": {"N96–Si276": 1.77, "N97–Si276": 1.75, "N101–Si276": 1.77, "N128–Si276": 1.81, "N128–H277": 1.03}, "broken_bonds_angstrom": {"N128–Ga142": 2.8}}, {"eV_higher": 0.38, "net_spin_moment_mu_B": 0, "new_bonds_angstrom": {"N72–H277": 1.03, "Ga87–H277": 1.91, "N96–Si276": 1.78, "N97–Si276": 1.78, "N101–Si276": 1.8, "N128–Si276": 1.78}}, {"eV_higher": 0.54, "net_spin_moment_mu_B": 0, "new_bonds_angstrom": {"N68–H277": 1.02, "N96–Si276": 1.8, "N97–Si276": 1.79, "N101–Si276": 1.81, "N128–Si276": 1.77}}]}}, "run_times": ["r²SCAN relaxation in our DFT code, 23 runs (275 to 276 atoms): 118 to 699 s each on 16 vCPUs (AMD EPYC, AMD EPYC 9755, AMD EPYC 9R45, Intel Xeon, Intel Xeon 6975P-C, Intel Xeon Platinum 8259CL, Intel Xeon Platinum 8488C).", "search of the defect's forms with the learned potential PET-MAD, 6 runs (275 to 276 atoms): 289 to 852 s each on 16 vCPUs (AMD EPYC).", "r²SCAN single point with a search for lower states in our DFT code, 4 runs (275 to 276 atoms): 134 to 698 s each on 16 vCPUs (AMD EPYC, AMD EPYC 9755, Intel Xeon).", "r²SCAN rough single points on the proposed forms in our DFT code, 17 runs (275 to 276 atoms): 108 to 300 s each on 16 vCPUs (AMD EPYC, Intel Xeon, Intel Xeon 6975P-C, Intel Xeon Platinum 8488C).", "r²SCAN relaxation in our DFT code, 26 runs (275 to 276 atoms): 12 to 45 s each on one H100.", "relaxations with a learned potential, and not DFT, 15 runs (275 to 276 atoms): 8 to 22 s each on one shared H100.", "r²SCAN single point with a search for lower states in our DFT code, 4 runs (275 to 276 atoms): 14 to 24 s each on one H100.", "HSE06 relaxation in our DFT code, 4 runs (275 to 276 atoms): 321 to 426 s each on 16 vCPUs (AMD EPYC).", "HSE06 single point with a search for lower states in our DFT code (275 atoms): 43 s on one H200.", "HSE06 relaxation in our DFT code, 8 runs (275 to 276 atoms): 16 to 41 s each on one H100.", "HSE06 single point with a search for lower states in our DFT code, 4 runs (275 to 276 atoms): 40 to 46 s each on one H100.", "HISS single point with a search for lower states in our DFT code, 5 runs (275 to 276 atoms): 58 to 75 s each on one H100.", "TASK single point with a search for lower states in our DFT code, 4 runs (275 to 276 atoms): 13 to 20 s each on one H100.", "TASK single point with a search for lower states in our DFT code (275 atoms): 131 s on 16 vCPUs (AMD EPYC).", "r²SCAN displacements of hydrogen in our DFT code (276 atoms): 661 s on 16 vCPUs (Intel Xeon 6975P-C).", "HSE06 relaxation in our DFT code (276 atoms): 739 s on 32 vCPUs (Intel Xeon).", "HSE06 single point with a search for lower states in our DFT code, 3 runs (276 atoms): 1,349 to 2,276 s each on 32 vCPUs (Intel Xeon)."]}